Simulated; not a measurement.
{"formula": "CdZn2S3", "space_group": "Cc", "property": "point defect", "of": {"defect": "Li on Zn's site", "site": ["Zn", "4a", 0.0017, 0.2547, 0.5038]}, "method": {"name": "r²SCAN supercell at one k-point, searched from several starting structures in PBEsol, corrected for its size, and set against HSE06's band edges", "program": "VASP 6.6.1, with our DFT code for the band edges and the permittivity, and pydefect 0.10.1 for the correction", "known_error": "Twenty-four acceptors' levels were 0.26 eV from measured ones on average, and mostly too deep; formation energies were 0.5 eV off for Schottky and Frenkel pairs, nearly all in halides, and a like calculation of neutral oxygen vacancies was 0.8 eV off."}, "notes": ["The remaining notes are on the crystal's structure and ground state.", "The gap in r²SCAN is typically 20 to 30% too narrow, by our tests."], "caution": "Some of these results are doubtful; see the notes after them.", "structure": {"cell": {"a": 6.787, "b": 11.804, "c": 6.76, "beta": 109.08}, "sites": [["Cd", "4a", 0, 0.0869, 0], ["Zn", "4a", 0.0004, 0.417, 0.0028], ["Zn", "4a", 0.0017, 0.2547, 0.5038], ["S", "4a", 0.1053, 0.4185, 0.3696], ["S", "4a", 0.1357, 0.2625, 0.8717], ["S", "4a", 0.1386, 0.0947, 0.3946]], "relaxed_in": "r²SCAN", "starting_structure": "a calculated one from the Alexandria database"}, "values": {"host_band_gap_eV": 2.82, "stable_charges": [1, -1], "further_charges_may_be_stable": true, "transition_levels": [{"charges": "+1/-1", "above_valence_band_eV": 0.15, "below_conduction_band_eV": 2.67}], "formation_energy_with_fermi_level_at_valence_band_top_eV": {"+1": 1.2, "-1": 1.5}, "formation_energy_with_fermi_level_in_mid_gap_eV": 0.09, "growth_for_these_energies": {"favours_the_defect": "most", "chemical_potentials_from_elements_at_0_K_eV": {"Li": -2.27, "Zn": -1.96}, "in_equilibrium_with": ["the phases into which the crystal would decompose, in its place", "elemental S", "solid ZnS from the Materials Project", "solid Li₂S from the Materials Project"]}}, "ground_state": {"method": "r²SCAN", "program": "our DFT code", "energy_above_hull_meV_per_atom": 10, "magnetic_order": "none"}, "notes_on_the_results": {"notes": ["Charges from +1 to −1 were calculated, in a supercell of 48 atoms whose images lie 10.3 Å apart. There, at one mean-value k-point, away from Γ, VASP relaxed ten defect structures with PBEsol, and then, with r²SCAN, the best at each charge that the defect held. A relaxation stops, often at its first step in the second functional, once it is predicted to gain under 4 meV more in the first or 8 meV in the second, and that gain is counted. One that runs out of steps may have up to 50 meV left. The size correction (after Kumagai and Oba) uses a static permittivity of 8.8 to 8.9 by axis. Of two sites it is on the one that is lowest at a charge of −1, by 0.04 eV in PBEsol. Its other charges were started only there, and on another site its levels may differ.", "Aligned by the mean electrostatic potential, HSE06's valence-band top lies 0.44 eV below r²SCAN's, and its conduction-band bottom 0.20 eV above r²SCAN's, whose gap is 2.19 eV with the supercell's settings. Unless it is said below, a deep level stays put while those edges move, so its depth changes by that edge's shift.", "The level (+1/−1) takes more than one electron at once, but there the charge 0 lies 0.03 eV higher by a hydrogen-like estimate, so near that a negative U isn't shown.", "At a charge of −1, it has 4 S at 2.37 to 2.41 Å, where Zn had 4 S at 2.33 to 2.36 Å. At a charge of +1, it has 4 S at 2.29 to 2.39 Å, where Zn had 4 S at 2.33 to 2.36 Å, and lies 0.5 Å off the site, and 2 S atoms have moved 0.9 to 1.0 Å off their sites, and two S have formed a bond of 2.11 Å.", "These energies put the crystal 10 meV per atom above its competing phases of other formulas, which is within the functional's error, so it is taken as level with them, which narrows the chemical potentials' range or fixes them.", "With the Fermi level less than 1.32 eV below the conduction-band bottom its energy is below zero, so it would form until it had pushed the Fermi level back.", "The level (+1/−1) lies inside r²SCAN's own valence band, and would leave the gap if it moved with that edge to HSE06's. This Li has no valence electron left to give once the defect's charge is −1, so at +1 the further holes are on the host's atoms. Only the nearest neighbours are listed, so longer bonds may be left out. HSE06 often makes so wide a gap too narrow, by a few tenths of an eV or, in the widest, by over 2 eV, so levels may lie further from one edge or both than is given, and one just inside the true gap may be missed. The edges' error also passes into the formation energies of charged states, and of those with a shallow or localised carrier."]}, "run_times": {"this_property": ["Our DFT code, r²SCAN single point (12 atoms, 36 k-points): 7 s on 4 vCPUs (AMD EPYC 9R45).", "Our DFT code, HSE06 single point (12 atoms, 36 k-points): 59 s on 16 vCPUs (AMD EPYC).", "Our DFT code, r²SCAN single point with band energies (12 atoms, 80 k-points, bands at 4 k-points): 21 s on 4 vCPUs (AMD EPYC).", "Our DFT code, r²SCAN DFPT Γ-point phonons, permittivity and Born charges with their ground state (12 atoms, 4×4×4 k-mesh, further k-points of its own for the field's response): 87 s on 16 vCPUs (AMD EPYC).", "pydefect, finite-size charge corrections, 9 runs: 2 s each on 4 vCPUs (AMD EPYC), summing to 18 s.", "Its runs, timed or not, include those on the perfect crystal, and any on an element, but not those behind its hull of competing phases."]}}